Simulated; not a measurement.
{"formula": "Ti2FeNi9", "space_group": "P4/mmm", "property": "orbital make-up of the electronic states", "method": {"name": "r²SCAN, with Löwdin's projections of the states", "program": "our DFT code", "known_error": "In our tests on 61 crystals, our DFT code and VASP agreed within 0.05 eV on a centre and 1 point on a share nine times in ten, but another choice of orbitals often changes a share by 10 to 60% of itself, and typically moves a centre by 0.1 eV, or by 0.3 for an early metal's d and 0.7 for a metal's p."}, "notes": ["Our DFT code projects the states on free atoms' orbitals, made orthogonal by Löwdin's method, and our own script averages over energy, so counts and shares are approximate.", "A shell's centre is the mean energy of the middle 80% of its filled states, over all its element's atoms, and its marks are the means around their 10% and 90% points. Its count includes its share of the bonds, so a formally empty shell has one too.", "Energies are from the Fermi level, and states are counted down to −12 eV, or −17 for Ti 3d. A shell may have gaps between its marks, so its centre is a mean and needn't be a level. Weight in a distant band can pull a mark far out, and the centre too.", "Densities of states are of both spins, and are converged to about 5%, except beside narrow peaks and in dips. Those at the Fermi level are averaged over about 0.1 eV, so beside a steep edge they take in its tail.", "The rest of the states lies in shells that aren't named, such as most elements' outer s, or in no orbital, as between the atoms. Most metals' empty p shells aren't projected on, so their neighbours' counts and shares take in part of that weight.", "The remaining notes are on the crystal's structure and ground state.", "r²SCAN puts the magnetic metals Cr, Fe and Co too low in energy beside many of their compounds, so one that has been made can seem unstable, most of all where that element is among its competing phases.", "r²SCAN can give a metal moments that are too large, or that the real one lacks, and can choose the wrong order."], "caution": "The crystal's structure or ground state is in some doubt; see the notes after the results.", "values": {"filled_shells": {"Ti 3d": {"electrons_per_atom": 3.0, "centre_eV": -2.91, "lower_mark_eV": -4.8, "upper_mark_eV": -1.0}, "Fe 3d": {"electrons_per_atom": 6.5, "centre_eV": -3.9, "lower_mark_eV": -5.5, "upper_mark_eV": -1.4}, "Ni 3d": {"electrons_per_atom": 8.8, "centre_eV": -2.3, "lower_mark_eV": -4.0, "upper_mark_eV": -0.9}}, "states_at_the_fermi_level_per_eV_per_atom": 0.35, "mean_states_per_eV_per_atom_in_ranges_from_the_fermi_level": {"−1.5 to 0 eV": 1.37, "−0.3 to 0 eV": 0.46, "0 to 0.3 eV": 0.23, "0 to 1.5 eV": 1.03}, "shares_at_the_fermi_level_percent": {"Ni 3d": 81, "Ti 3d": 7, "Fe 3d": 3, "the rest": 9}, "states_at_the_fermi_level_per_eV_per_atom_of_its_element": {"Ti 3d": 0.15, "Fe 3d": 0.12, "Ni 3d": 0.38}}, "structure": {"cell": {"a": 3.555, "c": 10.653}, "sites": [["Ti", "2g", 0, 0, 0.3305], ["Fe", "1a", 0, 0, 0], ["Ni", "1c", 0.5, 0.5, 0], ["Ni", "2e", 0, 0.5, 0.5], ["Ni", "2h", 0.5, 0.5, 0.3322], ["Ni", "4i", 0, 0.5, 0.1625]], "relaxed_in": "r²SCAN", "starting_structure": "a calculated one from the Alexandria database"}, "ground_state": {"method": "r²SCAN", "program": "our DFT code", "energy_above_hull_meV_per_atom": 22, "magnetic_order": "ferromagnetic", "kind_of_order_is_decided_in_this_method": false}, "notes_on_the_results": {"notes": ["Within 1.5 eV of the Fermi level the density of states, per eV and atom and averaged over about 0.1 eV, is highest (2.61) at the lower end of that range. Within 1.5 eV of the Fermi level it is lowest (0.16) at +0.25 eV.", "The remaining notes are on the crystal's structure and ground state.", "The magnetic order is undecided, since the lowest states are too close to rank with confidence."]}, "run_times": {"this_property": ["Our DFT code, r²SCAN single point with density of states (12 atoms, 400 k-points, 2,527-point k-mesh for the density of states, spin-polarised): 67 s on 16 vCPUs (AMD EPYC)."]}}